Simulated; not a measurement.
{"formula": "Cs5CuO2Se", "space_group": "P4/mmm", "property": "relaxed structure and formation energy", "method": {"name": "r²SCAN+rVV10", "program": "dft"}, "notes": ["A learned potential took the relaxation's first steps, and DFT finished it. No distortion of lower symmetry was looked for, except any that an order of spins or orbitals brings, so the crystal may be unstable against one.", "The hull is built from a list of measured and predicted phases of these elements, in the same method. Most of those were relaxed by a learned potential and then loosely by DFT, which in a few left the potential's cell as it was.", "In our tests the cohesive energies of 22 transition metals missed by 0.4 eV per atom on average, and a compound carries its elements' errors in proportion.", "A label such as Cs1 counts that element's sites, in the structure's order.", "The formation energy is relative to bcc Cs, fcc Cu, O₂ molecules and trigonal Se.", "Our list of phases has no other structure of this formula, so none was compared.", "r²SCAN binds monovalent Cu in oxides too weakly against divalent Cu and the metal, by about 0.1 eV for each Cu atom in our test against measurement. So it makes Cu₂O unstable against CuO and Cu, though the real one is stable.", "r²SCAN+rVV10 puts Cu's and Ag's filled d levels too high, so such a compound's gap is typically 0.6 to 1.1 eV too narrow, and can close."], "values": {"formation_energy_eV_per_atom": -1.234, "energy_above_hull_meV_per_atom": 9, "cohesive_energy_eV_per_atom": 3.06, "band_gap_eV": 0.9, "gap_is_direct": false, "least_direct_gap_eV": 0.91, "density_g_per_cm3": 4.4, "volume_Å3_per_atom": 35.18, "magnetic_order": "none", "dimensions_of_bonding": 3, "is_polar": false, "nearest_neighbours_Å": {"Cu–O": 1.78, "Cs–O": 2.9, "Cs–Se": 3.81}, "neighbours": {"Cs1": "2 O at 2.90 Å (180° apart), 8 Cs at 3.81 Å and 4 Se at 4.11 Å [CsO₂Se₄ octahedron, uneven bonds]", "Cs2": "2 O at 2.94 Å (163° apart), 2 Cu at 3.65 Å, 2 Cs at 3.81 Å and 2 Se at 3.81 Å", "Cu": "2 O at 1.78 Å (180° apart)", "O": "1 Cu at 1.78 Å and 5 Cs (1 at 2.90 and 4 at 2.94 Å) [OCuCs₅ octahedron, angles 82 to 98°]", "Se": "12 Cs (8 at 3.81 and 4 at 4.11 Å) [SeCs₁₂ cuboctahedron]"}, "lowest_mixture_of_other_formulas": [{"formula": "Cs3CuO2", "space_group": "P2_1/c", "share_of_atoms": 0.667, "formation_energy_eV_per_atom": -1.205, "structure_is_by_analogy": true}, {"formula": "Cs2Se", "space_group": "Pnma", "share_of_atoms": 0.333, "formation_energy_eV_per_atom": -1.319, "structure_is_from": "the Materials Project"}], "energy_above_that_mixture_meV_per_atom": 9}, "structure": {"cell": {"a": 5.816, "c": 9.361}, "sites": [["Cs", "1a", 0, 0, 0], ["Cs", "4i", 0, 0.5, 0.2635], ["Cu", "1b", 0, 0, 0.5], ["O", "2g", 0, 0, 0.3098], ["Se", "1c", 0.5, 0.5, 0]], "relaxed_in": "r²SCAN+rVV10", "before_relaxation": {"source": "a calculated one, made by putting other elements into a structure from the Materials Project or the Crystallography Open Database and relaxing it with the learned potential PET-OMat", "space_group": "P4/mmm", "cell": {"a": 5.969, "c": 9.52}, "sites": [["Cs", "1a", 0, 0, 0], ["Cs", "4i", 0, 0.5, 0.2638], ["Cu", "1b", 0, 0, 0.5], ["O", "2g", 0, 0, 0.3098], ["Se", "1c", 0.5, 0.5, 0]]}}, "notes_on_the_results": {"notes": ["The relaxed crystal is itself among the listed phases, one from Alexandria.", "No moments survive from a start with parallel spins.", "The band gap is indirect, from Z to Γ. The least direct gap lies at Γ."], "on_the_method": {"known_error": "On compounds with a large volume per atom in our tests, it missed measured formation enthalpies by 0.06 eV per atom and volumes by 1.7% on average. Its competing phases and elements may have used any of our builds. Put on one zero, their energies agreed within 0.13 meV per atom in nine of ten, but about one magnetic run in fifty ended in another state."}}, "run_times": {"relaxation_and_ground_state": ["r²SCAN+rVV10 single point, 2 runs (9 atoms): 15 s (128 k-points) and 16 s (36 k-points, spin-polarised) on 4 vCPUs (Intel Xeon).", "r²SCAN+rVV10 relaxation (9 atoms, 75 k-points, 5 steps): 18 s on 4 vCPUs (Intel Xeon).", "r²SCAN+rVV10 relaxation (9 atoms, 128 k-points, 2 steps): 4 s on 16 vCPUs (AMD EPYC).", "r²SCAN+rVV10 single point with band energies (9 atoms, 72 k-points, bands at 63 k-points): 5 s on 16 vCPUs (AMD EPYC).", "r²SCAN+rVV10 single point with band energies (9 atoms, 72 k-points, bands at 11 k-points): 17 s on 4 vCPUs (Intel Xeon).", "Together these used 6.8 vCPU-minutes."]}}